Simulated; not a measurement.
{"formula": "FeAuO", "space_group": "Cm", "property": "plasma frequency and Fermi velocity", "method": {"name": "r²SCAN", "program": "The DFT code and BoltzTraP2 26.3.1", "known_error": "In our tests on 28 metals, its plasma frequencies missed the measured ones by 13% in the median and were mostly too high, most of all in the magnets Fe and FeSn, at 1.7 and 2.6 times the measured."}, "notes": ["BoltzTraP2 interpolated the bands from 14041 irreducible k-points. The sums over the Fermi surface are at 300 K, without spin–orbit coupling. The plasma frequency is Drude's, unscreened. All electrons are taken to have one mean free path λ, which isn't calculated. Correlations that make electrons heavier are left out.", "These are the figures of the magnetic order that is given, and can change much with that order.", "The remaining notes are on the crystal's structure and ground state.", "Without a U, r²SCAN can turn an insulating oxide or halide with moments into a metal.", "r²SCAN can give a metal moments that are too large, or that the real one lacks, and can choose the wrong order.", "r²SCAN puts the magnetic metals Cr, Fe and Co too low in energy beside many of their compounds, so this crystal's energy above the hull may be too high."], "caution": "The crystal's structure or ground state is in some doubt; see the notes after the results.", "values": {"plasma_frequency_eV": 3.35, "rms_fermi_velocity_1e5_m_per_s": 3.45, "resistivity_times_mean_free_path_1e-16_ohm_m2": 22.4, "lowest_plasma_frequency_eV": 0.5, "highest_plasma_frequency_eV": 4.36, "resistivity_times_mean_free_path_along_best_axis_1e-16_ohm_m2": 12.9, "resistivity_times_mean_free_path_along_worst_axis_1e-16_ohm_m2": 409, "spin_polarisation_of_current_percent": 70}, "structure": {"cell": {"a": 22.045, "b": 2.975, "c": 5.176, "beta": 93.99}, "sites": [["Fe", "2a", 0.0042, 0, 0.4961], ["Fe", "2a", 0.3666, 0, 0.5966], ["Fe", "2a", 0.5, 0, 0], ["Fe", "2a", 0.8668, 0, 0.129], ["Au", "2a", 0.165, 0, 0.2212], ["Au", "2a", 0.2732, 0, 0.9195], ["Au", "2a", 0.6653, 0, 0.7239], ["Au", "2a", 0.7712, 0, 0.4218], ["O", "2a", 0.0351, 0, 0.1788], ["O", "2a", 0.4141, 0, 0.952], ["O", "2a", 0.5333, 0, 0.6869], ["O", "2a", 0.9188, 0, 0.4673]], "relaxed_in": "r²SCAN", "starting_structure": "a calculated one from the Alexandria database"}, "ground_state": {"method": "r²SCAN", "program": "dft", "energy_above_hull_meV_per_atom": 202, "magnetic_order": "ferrimagnetic"}, "notes_on_the_results": {"notes": ["The plasma frequency is 4.36 eV along b, 3.80 along c and 0.50 normal to the bc plane, with a root mean square of 3.35.", "The resistivity times λ is 12.9 × 10⁻¹⁶ Ω m² along b, 18.5 along c and 409 normal to the bc plane, with a harmonic mean of 22.4.", "The mean plasma frequency is 3.09 eV for the majority spin and 1.31 eV for the minority spin, which add in squares. In these sums the two spins have 0.25 and 0.26 states per eV and atom, with root-mean-square velocities of 4.53 and 1.89 × 10⁵ m/s. With one relaxation time, the current's spin polarisation is 70%, in favour of the majority spin.", "The remaining notes are on the crystal's structure and ground state.", "The crystal's relaxation began in space group Cm with 6 atoms in the primitive cell, and didn't keep that symmetry."]}, "run_times": {"this_property": ["r²SCAN single point with band energies, 53 runs (12 atoms, 560 k-points, spin-polarised): from 96 s (bands at 420 k-points) to 2.8 min (bands at 320 k-points) on 16 vCPUs (AMD EPYC), summing to 1.8 h.", "BoltzTraP2, band interpolation and Boltzmann transport, 3 runs (12 atoms, 11 bands): from 9 s (253 irreducible k-points) to 21 s (1,681 irreducible k-points) on 4 vCPUs (AMD EPYC), summing to 39 s.", "BoltzTraP2, band interpolation and Boltzmann transport, 2 runs (12 atoms, 11 bands): 89 s (4,831 irreducible k-points) and 10 min (14,041 irreducible k-points) on 32 vCPUs (AMD EPYC).", "Together these used 36 vCPU-hours."]}}